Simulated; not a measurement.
{"formula": "RbSrBO3", "space_group": "P6_3/mmc", "property": "relaxed structure and formation energy", "method": {"name": "r²SCAN", "program": "dft", "known_error": "On oxides and halides in our tests, it missed measured formation enthalpies by 0.07 eV per atom and volumes by 1% on average. Its competing phases and elements may have used any of our builds. Put on one zero, their energies agreed within 0.13 meV per atom in nine of ten, but about one magnetic run in fifty ended in another state."}, "notes": ["A learned potential took the relaxation's first steps, and DFT finished it. No distortion of lower symmetry was looked for, except any that an order of spins or orbitals brings, so the crystal may be unstable against one.", "The hull is built from a list of measured and predicted phases of these elements, in the same method. Most of those were relaxed by a learned potential and then loosely by DFT, which in a few left the potential's cell as it was.", "The formation energy is relative to bcc Rb, fcc Sr (ferromagnetic in r²SCAN, unlike the real metal; the moments lower that metal by about 8 meV per Sr atom), α-rhombohedral B and O₂ molecules.", "Our list of phases has no other structure of this formula, so none was compared.", "The gap in r²SCAN is typically 20 to 30% too narrow, by our tests."], "values": {"formation_energy_eV_per_atom": -2.691, "energy_above_hull_meV_per_atom": 22, "cohesive_energy_eV_per_atom": 5.57, "band_gap_eV": 3.76, "gap_is_direct": true, "least_direct_gap_eV": 3.76, "density_g_per_cm3": 4.1, "volume_Å3_per_atom": 15.65, "magnetic_order": "none", "dimensions_of_bonding": 3, "is_polar": false, "nearest_neighbours_Å": {"B–O": 1.39, "Sr–O": 2.53, "Rb–O": 2.87}, "neighbours": {"Rb": "12 O (6 at 2.87 and 6 at 3.60 Å)", "Sr": "6 O at 2.53 Å [SrO₆ octahedron, angles 82 to 98°]", "B": "3 O at 1.39 Å", "O": "1 B at 1.39 Å, 2 Sr at 2.53 Å and 4 Rb (2 at 2.87 and 2 at 3.60 Å)"}, "shortest_distances_of_other_pairs_Å": {"Rb–B": 3.3, "Sr–Sr": 3.32, "Rb–Sr": 3.69}, "lowest_mixture_of_other_formulas": [{"formula": "RbSr4(BO3)3", "space_group": "Ama2", "share_of_atoms": 0.708, "formation_energy_eV_per_atom": -2.987, "structure_is_by_analogy": true}, {"formula": "Rb3BO3", "space_group": "P2_1/c", "share_of_atoms": 0.292, "formation_energy_eV_per_atom": -2.045, "structure_is_by_analogy": true}], "energy_above_that_mixture_meV_per_atom": 22}, "structure": {"cell": {"a": 5.715, "c": 6.638}, "sites": [["Rb", "2c", "1/3", "2/3", 0.25], ["Sr", "2a", 0, 0, 0], ["B", "2d", "1/3", "2/3", 0.75], ["O", "6h", 0.8073, 0.6146, 0.25]], "relaxed_in": "r²SCAN", "before_relaxation": {"source": "a calculated one from the Alexandria database", "space_group": "P6_3/mmc", "cell": {"a": 5.762, "c": 6.75}, "sites": [["Rb", "2c", "1/3", "2/3", 0.25], ["Sr", "2a", 0, 0, 0], ["B", "2d", "1/3", "2/3", 0.75], ["O", "6h", 0.8073, 0.6146, 0.25]]}}, "notes_on_the_results": {"notes": ["Through its 6 O, Sr shares faces with 2 Sr, and corners with 6 B. Through its 3 O, B shares corners with 6 Sr. That count leaves out Rb.", "The relaxed crystal is itself among the listed phases, one from Alexandria.", "No moments survive from a start with parallel spins.", "The band gap is direct, at Γ."]}, "run_times": {"relaxation_and_ground_state": ["The learned potential PET-MAD, first guess at the structure, which DFT may not use (12 atoms): 15 s on 4 vCPUs (AMD EPYC).", "r²SCAN single point, 2 runs (12 atoms): 6 s (294 k-points) and 10 s (4×4×4 k-mesh, spin-polarised) on 4 vCPUs (Intel Xeon).", "r²SCAN relaxation (12 atoms, 4×4×4 k-mesh, 6 steps): 6 s on 4 vCPUs (AMD EPYC).", "r²SCAN single point with band energies, 2 runs (12 atoms, 4×4×4 k-mesh): 6 s (bands at 3 k-points) and 7 s (bands at 56 k-points) on 4 vCPUs (Intel Xeon).", "Together these used 3.3 vCPU-minutes."]}}